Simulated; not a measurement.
{"formula": "Eu2ClF3", "space_group": "P-4m2", "property": "refractive index and optical absorption", "method": {"name": "r²SCAN by independent particles, moved to HSE06's gap, without excitons, local fields, phonons or spin–orbit coupling", "program": "dft", "known_error": "We have no test on magnets, and in our tests on 54 other crystals with direct gaps over 1.2 eV, it missed the refractive index measured below the gap by 3% on average."}, "notes": ["The onsets share the error of HSE06's gap. In our tests on three rock-salt chalcogenides of divalent europium, HSE06's gap was 1 to 1.5 eV narrower than the measured one, and we have no test on its other compounds.", "The remaining notes are on the crystal's structure and ground state.", "r²SCAN can make the volume of a compound of divalent Eu 5% too small.", "r²SCAN puts europium's filled 4f states too high, so the real gap may be much wider than r²SCAN's.", "r²SCAN can choose the wrong magnetic order, or give one to a crystal that really has none."], "caution": "Some of these results are doubtful; see the notes after them.", "structure": {"cell": {"a": 4.328, "c": 6.153}, "sites": [["Eu", "2g", 0, 0.5, 0.2797], ["Cl", "1a", 0, 0, 0], ["F", "1b", 0.5, 0.5, 0], ["F", "1c", 0.5, 0.5, 0.5], ["F", "1d", 0, 0, 0.5]], "relaxed_in": "r²SCAN", "starting_structure": "a calculated one from the Open Quantum Materials Database"}, "values": {"refractive_index_at_long_wavelengths": 1.7, "electronic_permittivity": 2.88, "refractive_index_at_589_nm": 1.74, "refractive_index_at_589_nm_by_polarisation": {"across c": 1.74, "along c": 1.76}, "birefringence_at_long_wavelengths": 0.017, "birefringence_at_589_nm": 0.019, "abbe_number": 17, "onset_of_direct_absorption_at_1_per_μm_eV": 3.57, "onset_above_band_gap_eV": 0.71, "onset_of_direct_absorption_at_10_per_μm_eV": 3.76, "direct_absorption_at_589_nm_per_μm": 0, "efficiency_of_an_ideal_solar_cell_0.5_μm_thick_by_direct_absorption_percent": 1.7}, "ground_state": {"method": "r²SCAN", "program": "dft", "energy_above_hull_meV_per_atom": 175, "magnetic_order": "ferromagnetic"}, "notes_on_the_results": {"notes": ["Every transition is moved up by 2.24 eV, which makes the least direct gap 2.86 eV, as in HSE06. That is also its band gap.", "The transition across r²SCAN's least direct gap, at Γ, is forbidden or nearly so: its Kane energy 2|p|²/m is under 0.01 eV. No transition at that point up to 3.0 eV higher has a mean Kane energy of 1 eV.", "Direct absorption that is under 1 per μm, but can still matter in a thick piece, begins at the least direct gap of 2.86 eV.", "The polarisations' onsets lie close together: their spread, from where one reaches 1 per μm to where all do, is 0.02 eV.", "Up to 10 eV, the mean ε₂, smoothed by 0.1 eV, has peaks of 2.5 at 4.1 eV, 1.1 at 5.3 eV, 0.38 at 6.4 eV and 0.80 at 7.5 eV.", "Sunlight (AM1.5G) offers 2.7 mA/cm² above the band gap of 2.86 eV, of which a film 500 nm thick on a mirror, with no reflection at its front, absorbs 0.7. With only the radiative loss of a perfect absorber with that gap, a film's efficiency would be 1.7%. That is as uncertain as the absorption near the edge.", "The shift exceeds the gap that it corrects, so the strength of the absorption near the edge is uncertain. Where that absorption is strong, the index is uncertain too, even at long wavelengths. In a magnet one shift for all transitions is crude, and those within an ion's own shell, which colour many such crystals, are missing. r²SCAN misplaces the f levels of Eu, so the transitions from or to them are unreliable."]}, "run_times": {"this_property": ["HSE06 single point with band energies (6 atoms, 64 k-points, bands at 2 k-points, spin-polarised): 31 s on 16 vCPUs (Intel Xeon).", "r²SCAN single point with independent-particle optics (6 atoms, 432 k-points, 86 bands, k·p interpolation between the k-points, spin-polarised): 74 s on 4 vCPUs (Intel Xeon).", "r²SCAN single point with independent-particle optics (6 atoms, 432 k-points, 1 k-point for the optics, 34 empty bands, spin-polarised): 65 s on 4 vCPUs (Intel Xeon).", "Together these used 18 vCPU-minutes."]}}